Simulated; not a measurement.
{"formula": "BiOCl", "space_group": "P4/nmm", "property": "point defect", "of": {"defect": "Cl vacancy"}, "method": {"name": "r²SCAN+rVV10 supercell at one k-point, searched from several starting structures in PBEsol, corrected for its size, and set against HSE06's band edges", "program": "VASP 6.6.1, with our DFT code for the band edges and the permittivity, and pydefect 0.10.1 for the correction", "known_error": "Seven anion vacancies' levels were 0.6 eV from measured ones on average; formation energies were 0.5 eV off for Schottky and Frenkel pairs, nearly all in halides, and a like calculation of neutral oxygen vacancies was 0.8 eV off."}, "notes": ["Charges from +1 to −3 were calculated, in a supercell of 48 atoms whose images lie 10.7 Å apart. There, at one mean-value k-point, away from Γ, VASP relaxed twelve defect structures with PBEsol, and then, with r²SCAN+rVV10, the best at each charge that the defect held. A relaxation stops, often at its first step in the second functional, once it is predicted to gain under 4 meV more in the first or 8 meV in the second, and that gain is counted. One that runs out of steps may have up to 50 meV left. The size correction (after Kumagai and Oba) uses a static permittivity of 12 to 59 by axis.", "The remaining notes are on the crystal's structure and ground state.", "Without spin–orbit coupling, a wide gap in r²SCAN+rVV10 of an oxide of Bi is typically within about 10% of the measured edge of absorption.", "With spin–orbit coupling a gap in r²SCAN+rVV10 is usually too narrow, so it needn't be nearer the real one than the gap without."], "caution": "Some of these results are doubtful; see the notes after them.", "structure": {"origin_choice": 2, "cell": {"a": 3.887, "c": 7.377}, "sites": [["Bi", "2c", 0.25, 0.25, 0.17], ["O", "2a", 0.75, 0.25, 0], ["Cl", "2c", 0.25, 0.25, 0.6492]], "relaxed_in": "r²SCAN+rVV10", "starting_structure": "a measured one from the Crystallography Open Database"}, "values": {"host_band_gap_eV": 3.58, "stable_charges": [1, 0, -1], "further_charges_may_be_stable": true, "transition_levels": [{"charges": "+1/0", "above_valence_band_eV": 3.31, "below_conduction_band_eV": 0.27, "kind": "electron localised at the defect"}, {"charges": "0/-1", "above_valence_band_eV": 3.38, "below_conduction_band_eV": 0.2}], "formation_energy_with_fermi_level_at_valence_band_top_eV": {"+1": -1.99, "0": 1.32, "-1": 4.71}, "formation_energy_with_fermi_level_in_mid_gap_eV": -0.2, "growth_for_these_energies": {"favours_the_defect": "most", "chemical_potentials_from_elements_at_0_K_eV": {"Cl": -2.21}, "in_equilibrium_with": ["elemental Bi", "solid Bi₂₄O₃₁Cl₁₀ from the Materials Project"]}, "opposite_growth": {"chemical_potentials_from_elements_at_0_K_eV": {"Cl": -1.2}, "in_equilibrium_with": ["Cl₂ gas at 1000 K and 1 bar"], "adds_to_formation_energy_eV": 1.01}, "unpaired_electrons": {"+1": 0, "0": 1, "-1": 0}}, "ground_state": {"method": "r²SCAN+rVV10", "program": "our DFT code", "energy_above_hull_meV_per_atom": 0, "magnetic_order": "none"}, "notes_on_the_results": {"notes": ["Aligned by the mean electrostatic potential, HSE06's valence-band top lies 0.43 eV below r²SCAN+rVV10's, and its conduction-band bottom 0.18 eV above r²SCAN+rVV10's, whose gap is 2.96 eV with the supercell's settings. These values leave out spin–orbit coupling, which narrows the ground state's gap by 0.33 eV. Unless it is said below, a deep level stays put while those edges move, so its depth changes by that edge's shift.", "At the level (+1/0) the electron is localised on a single Bi (one with 3 Cl and 4 O neighbours). Its energy is taken from the orbital that it fills, in the distorted cell with that orbital empty, since r²SCAN would spread it out, and moves with the conduction-band bottom from r²SCAN to HSE06.", "At a charge of +1, its 5 nearest Bi (at first 3.05 to 3.54 Å away) move about 0.05 Å outwards, its 4 nearest O (at first 3.24 Å away) move about 0.05 Å inwards, and its 4 nearest Cl (at first 3.52 Å away) move about 0.05 Å inwards. At a charge of −1, its 5 nearest Bi (at first 3.05 to 3.54 Å away) move by up to 0.8 Å inwards, its 4 nearest O (at first 3.24 Å away) move by under 0.05 Å on average, and its 4 nearest Cl (at first 3.52 Å away) move about 0.1 Å inwards. At a charge of −3, one Bi atom nearby moves 1.4 Å towards the site, and then has 2 O at 2.55 Å, 3 Cl at 2.91 to 3.26 Å and 2 Bi at 3.03 Å. At a charge of 0 the defect has the localised electron. 60% of its orbital is on one Bi. The Bi's 4 bonds to O, of 2.26 to 2.32 Å, change by between −0.03 and +0.50 Å, and its 3 bonds to Cl, of 3.01 to 3.09 Å, change by between −0.12 and +0.33 Å. The Bi moves 0.51 Å relative to those neighbours.", "The following capture's numbers are only for information, and aren't settled, since the energy of one of its two charges isn't. At a charge of −3 the defect can capture a hole from the valence-band top, which frees 3.26 eV. The atoms then move, by 4.8 amu^½ Å in mass-weighted distance, and give 0.91 eV to phonons, so the emission peaks at 2.35 eV. Of that relaxation, 0.28 eV is the correction for the cell's size, mostly for the ions' polarisation beyond it. The motion and its forces are only those within the cell. By the forces that set off that motion, the phonons' mean energy is 30 meV, and so the Huang–Rhys factor is 31. That makes the band 0.39 eV wide at half its height in the cold, and 0.54 eV at 300 K. The two states' parabolas cross 1.5 eV up, which is the classical barrier to capture without light. Any error in HSE06's gap passes into these energies. This capture is at the level (−2/−3), 3.26 eV above the valence-band top and 0.32 eV below the conduction-band bottom. That isn't among the levels above, since the state at a charge of −2 misses being stable by 0.20 eV where it comes nearest. In that state, with one unpaired electron and 65% of the atoms' spin on three Bi, one Bi atom nearby moves 1.1 Å towards the site, and then has 2 O at 2.41 Å and 3 Cl at 3.03 to 3.11 Å.", "At a charge of −3 the defect has more electrons than its kind usually holds. The extra electrons may be trapped on the host's atoms beside it, and no run shows whether they would be lower if trapped far away.", "A charge more negative than −1 would be unusual for this defect, and isn't counted. Whether a charge more negative than −1 is stable isn't known, since that turns on an energy that this method can't give.", "These numbers aren't settled, and are only for information. With the Fermi level at the valence-band top, the formation energy came out at 8.36 eV at a charge of −2 and 11.62 eV at −3. Counted from the valence-band top, the runs put the level (−1/−3) at 3.46 eV.", "Cl₂ and O₂ are taken as no richer than at 1000 K and 1 bar, and all else is at 0 K. With the Fermi level less than 1.99 eV above the valence-band top its energy is below zero, so it would form until it had pushed the Fermi level back.", "The charge 0 is stable by only 0.04 eV, which is within this method's error, so it may not be stable at all. Only the nearest neighbours are listed, so longer bonds may be left out. In such a compound of Bi, HSE06's gap may be too wide as well as too narrow, and the levels' depths err with it. The edges' error also passes into the formation energies of charged states, and of those with a shallow or localised carrier."]}, "run_times": {"this_property": ["Our DFT code, r²SCAN single point, 2 runs (6 atoms): 3 s (72 k-points) and 6 s (384 k-points) on 4 vCPUs (AMD EPYC).", "Our DFT code, r²SCAN single point with band energies, 4 runs (6 atoms, 72 k-points): from 4 s (bands at 10 k-points) to 7 s (bands at 51 k-points) on 4 vCPUs (AMD EPYC), summing to 22 s.", "Our DFT code, HSE06 single point with band energies (6 atoms, 75 k-points, bands at 4 k-points): 16 s on 16 vCPUs (AMD EPYC).", "Our DFT code, r²SCAN single point with band energies (6 atoms, 216 k-points, bands at 4 k-points): 6 s on 4 vCPUs (AMD EPYC).", "Our DFT code, r²SCAN DFPT Γ-point phonons, permittivity and Born charges with their ground state (6 atoms, 72 k-points, further k-points of its own for the field's response): 26 s on 4 vCPUs (AMD EPYC).", "Our DFT code, r²SCAN DFPT Γ-point phonons with their ground state (6 atoms, 300 k-points): 18 s on 16 vCPUs (AMD EPYC).", "pydefect, finite-size charge corrections, 23 runs: 2 to 4 s each on 4 vCPUs, summing to 57 s.", "Its runs, timed or not, include those on the perfect crystal, and any on an element, but not those behind its hull of competing phases."]}}